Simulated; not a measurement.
{"formula": "YMg7", "space_group": "P-6m2", "property": "orbital make-up of the electronic states", "method": {"name": "r²SCAN, with Löwdin's projections of the states", "program": "our DFT code", "known_error": "In our tests on 61 crystals, our DFT code and VASP agreed within 0.05 eV on a centre and 1 point on a share nine times in ten, but another choice of orbitals often changes a share by 10 to 60% of itself, and typically moves a centre by 0.1 eV, or by 0.3 for an early metal's d and 0.7 for a metal's p."}, "notes": ["Our DFT code projects the states on free atoms' orbitals, made orthogonal by Löwdin's method, and our own script averages over energy, so counts and shares are approximate.", "A shell's centre is the mean energy of the middle 80% of its filled states, over all its element's atoms, and its marks are the means around their 10% and 90% points. Its count includes its share of the bonds, so a formally empty shell has one too.", "Energies are from the Fermi level, and states are counted down to −17 eV. A shell may have gaps between its marks, so its centre is a mean and needn't be a level. Weight in a distant band can pull a mark far out, and the centre too.", "Densities of states are of both spins, and are converged to about 5%, except beside narrow peaks and in dips. Those at the Fermi level are averaged over about 0.1 eV, so beside a steep edge they take in its tail.", "The d shell of Y is wide enough to take in part of the neighbours' states, so its weight in the filled states and at the Fermi level can be too high."], "caution": "Some of these results are doubtful; see the notes after them.", "values": {"filled_shells": {"Y 4d": {"electrons_per_atom": 3.0, "centre_eV": -1.29, "lower_mark_eV": -3.2, "upper_mark_eV": -0.2}}, "states_at_the_fermi_level_per_eV_per_atom": 0.56, "mean_states_per_eV_per_atom_in_ranges_from_the_fermi_level": {"−1.5 to 0 eV": 0.51, "−0.3 to 0 eV": 0.47, "0 to 0.3 eV": 0.68, "0 to 1.5 eV": 0.56}, "shares_at_the_fermi_level_percent": {"Y 4d": 39, "the rest": 61}, "states_at_the_fermi_level_per_eV_per_atom_of_its_element": {"Y 4d": 1.77}}, "structure": {"cell": {"a": 6.604, "c": 5.146}, "sites": [["Y", "1a", 0, 0, 0], ["Mg", "1d", "1/3", "2/3", 0.5], ["Mg", "3j", 0.5038, 0.4962, 0], ["Mg", "3k", 0.8297, 0.1703, 0.5]], "relaxed_in": "r²SCAN", "starting_structure": "a calculated one from the Materials Project"}, "ground_state": {"method": "r²SCAN", "program": "our DFT code", "energy_above_hull_meV_per_atom": 53, "magnetic_order": "none"}, "notes_on_the_results": {"notes": ["Within 1.5 eV of the Fermi level the density of states, per eV and atom and averaged over about 0.1 eV, is highest (0.76) at +1.25 eV. Within 1.5 eV of the Fermi level it is lowest (0.44) at +0.50 eV.", "The rest of the states lies in shells that aren't named, such as most elements' outer s, or in no orbital, as between the atoms. At the Fermi level it is so large that the named shells are a poor description. Most metals' empty p shells aren't projected on, so their neighbours' counts and shares take in part of that weight.", "The remaining notes are on the crystal's structure and ground state.", "Another structure of this formula, one from Alexandria in space group I4/mmm, lies 42 meV per atom below the crystal."]}, "run_times": {"this_property": ["Our DFT code, r²SCAN single point with density of states (8 atoms, 252 k-points, 1,872-point k-mesh for the density of states): 81 s on 4 vCPUs (Intel Xeon)."]}}